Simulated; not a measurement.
{"series": "Ru adatoms on Rh(111), under strain", "what_changes": "the biaxial strain", "about": "These values are gathered from the members' own records, and the series may have further members that aren't given here. A pair of members is compared in the methods that have both. The methods disagree on it if two put it in opposite orders, each by more than any stated margin, and it's otherwise too close to tell if one is within that margin. Signs are counted likewise. A percentage is null where the mean size is within the margin. Agreement between methods doesn't show that they're right.", "quantities": [{"quantity": "barrier for hopping, in the easiest direction, in eV", "methods_and_checks": [{"for": ["3% of biaxial compression", "1.5% of biaxial compression", "1.5% of biaxial tension", "3% of biaxial tension"], "about": "Plane-wave PAW in the DFT code. Sites and paths were searched on a learned potential that was corrected to each member's first method, and were converged in every semilocal one, while any hybrid's values are single points. A barrier for hopping is the highest saddle on the lowest route that was found from the adatom's lowest site to a copy of it, less that site's energy. On flat faces, mostly of metals, r²SCAN+rVV10's barriers have a median error of 26% against 87 measurements, which misses our mark of 20%. No strained, capped, alloyed or partly covered metal was among them."}, {"for": ["no strain"], "about": "Plane-wave PAW in the DFT code. Sites and paths were searched on a learned potential that was corrected to each member's first method, and were converged in every semilocal one, while any hybrid's values are single points. A barrier for hopping is the highest saddle on the lowest route that was found from the adatom's lowest site to a copy of it, less that site's energy. On flat faces, mostly of metals, r²SCAN+rVV10's barriers have a median error of 26% against 87 measurements, which misses our mark of 20%."}], "members": [{"member": "3% of biaxial compression", "note": "Its own record lists a doubt.", "PBEsol": 0.142, "r²SCAN+rVV10": 0.122, "RPBE": 0.124}, {"member": "1.5% of biaxial compression", "note": "Its own record lists a doubt.", "PBEsol": 0.181, "r²SCAN+rVV10": 0.136, "RPBE": 0.151}, {"member": "no strain", "note": "Its own record lists a doubt.", "PBEsol": 0.228, "r²SCAN+rVV10": 0.14, "RPBE": 0.179}, {"member": "1.5% of biaxial tension", "note": "Its own record lists a doubt.", "PBEsol": 0.343, "r²SCAN+rVV10": 0.17, "RPBE": 0.223}, {"member": "3% of biaxial tension", "note": "Its own record lists a doubt.", "PBEsol": 0.502, "r²SCAN+rVV10": 0.212, "RPBE": 0.349}], "agreement": {"margin": 0.02, "all methods": {"on_each_member's_sign": {"agree": 5, "disagree": 0}, "on_each_pair's_order": {"agree": 7, "disagree": 0, "too_close_to_tell": 3}}, "r²SCAN+rVV10 against PBEsol": {"on_each_member's_sign": {"agree": 5, "disagree": 0}, "on_each_pair's_order": {"agree": 7, "disagree": 0, "too_close_to_tell": 3}, "mean_difference": -0.123, "mean_absolute_difference_as_percent_of_the_mean_size": 44.1, "mean_absolute_difference_in_changes_between_members_as_percent_of_their_mean_size": 75.7}, "RPBE against PBEsol": {"on_each_member's_sign": {"agree": 5, "disagree": 0}, "on_each_pair's_order": {"agree": 10, "disagree": 0}, "mean_difference": -0.074, "mean_absolute_difference_as_percent_of_the_mean_size": 26.5, "mean_absolute_difference_in_changes_between_members_as_percent_of_their_mean_size": 40.8}}}, {"quantity": "adsorption energy, in eV", "methods_and_checks": ["Plane-wave PAW in the DFT code. Sites and paths were searched on a learned potential that was corrected to each member's first method, and were converged in every semilocal one, while any hybrid's values are single points. An adsorption energy is from the clean slab and the free atom, and is negative where the atom binds. Against 26 measured adsorption energies of metal atoms, nearly all on metals, r²SCAN+rVV10's median error is 26% (0.53 eV; always guessing the measured median gives 15%), and it binds too strongly in 21. That misses our mark of 10%."], "members": [{"member": "3% of biaxial compression", "note": "Its own record lists a doubt.", "PBEsol": -5.17, "r²SCAN+rVV10": -4.535, "RPBE": -3.877}, {"member": "1.5% of biaxial compression", "note": "Its own record lists a doubt.", "PBEsol": -5.255, "r²SCAN+rVV10": -4.565, "RPBE": -3.924}, {"member": "no strain", "note": "Its own record lists a doubt.", "PBEsol": -5.356, "r²SCAN+rVV10": -4.591, "RPBE": -3.979}, {"member": "1.5% of biaxial tension", "note": "Its own record lists a doubt.", "PBEsol": -5.542, "r²SCAN+rVV10": -4.658, "RPBE": -4.074}, {"member": "3% of biaxial tension", "note": "Its own record lists a doubt.", "PBEsol": -5.802, "r²SCAN+rVV10": -4.743, "RPBE": -4.275}], "agreement": {"margin": 0.02, "all methods": {"on_each_member's_sign": {"agree": 5, "disagree": 0}, "on_each_pair's_order": {"agree": 10, "disagree": 0}}, "r²SCAN+rVV10 against PBEsol": {"on_each_member's_sign": {"agree": 5, "disagree": 0}, "on_each_pair's_order": {"agree": 10, "disagree": 0}, "mean_difference": 0.807, "mean_absolute_difference_as_percent_of_the_mean_size": 14.9, "mean_absolute_difference_in_changes_between_members_as_percent_of_their_mean_size": 67.2}, "RPBE against PBEsol": {"on_each_member's_sign": {"agree": 5, "disagree": 0}, "on_each_pair's_order": {"agree": 10, "disagree": 0}, "mean_difference": 1.4, "mean_absolute_difference_as_percent_of_the_mean_size": 25.8, "mean_absolute_difference_in_changes_between_members_as_percent_of_their_mean_size": 39.0}}}]}